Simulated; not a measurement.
{"material": "RuAl(110) on ReB₂(11−20) (rhenium diboride structure)", "family": "metal films on borides", "design": {"metal": "RuAl(110)", "substrate": "ReB2(11-20)"}, "interface": "RuAl(110) on ReB₂(11−20) (rhenium diboride structure)", "metal_structure": "caesium chloride", "model": "A clean film on a clean face, at 0 K. It is strained to a common cell with at least six of its atoms to a layer, and never to a smaller one or a multiple of that, even where the two lattices match, so it usually meets the face at many different sites. The work of adhesion is the work to part them, or twice the metal's surface energy if that is less. The contact angle follows from it by the Young–Dupré equation.", "method": "r²SCAN+rVV10 with PAW at 450 eV, in the DFT code. The learned potential PET-MAD searched for the face's reconstruction and the film's placing, and DFT relaxed the lowest that it found, with the ceramic's lower half held and the film's outer layers rigid. There is no dipole correction. Each material's crystal and surface energy, and an insulator's band edges, were calculated once beforehand, and aren't among this design's timed runs.", "check_against_measurements": {"summary": "The work of adhesion was compared with published wetting, mostly read at second hand (Samsonov 1973, Passerone 2006 and 2007, and others). Nearly all is of liquid drops, whose works were divided by 0.78, the median ratio of the liquids' measured tensions to the calculated surface energies. On 18 pairs, changes were 1.21 J/m² off, against 1.36 for predicting none. All 18 were calculated to wet fully, though 13 were measured at over 90°, perhaps on oxidised faces. Each value is then twice the metal's surface energy, whatever the substrate. With one disputed pair, Cu on TiB₂, the method is no better than predicting no change. The height is unchecked. Those pairs are all on TiB₂, ZrB₂ and HfB₂, so the other borides are unchecked, as are films of Sb, Bi and compounds.", "properties": {"work of adhesion": {"bar": "missed, with an error in a change of 1.21 J/m² where at most 0.45 was allowed, and 55% of signs right where 80% were needed", "least_change_taken_as_resolved": "1.3 J/m²"}}}, "warnings": ["The film is perfectly ordered, and none of its elements is let gather at a face. Its contact angle is only formal."], "work_of_adhesion_J_per_m2": 5.25, "work_to_part_J_per_m2": 5.25, "work_to_part_before_sides_relax_J_per_m2": 6.16, "work_to_part_by_PET_MAD_J_per_m2": 4.65, "given_back_as_sides_relax_J_per_m2": {"film": 0.72, "ceramic": 0.19}, "contact_angle_degrees": 19, "metal_surface_energy_J_per_m2": 2.7, "ceramic_surface_energy_mean_of_both_faces_J_per_m2": 4.25, "first_layer_above_highest_ceramic_atom_angstrom": 1.9, "first_layer_to_nearest_ceramic_atom": {"Al–Re": {"least_angstrom": 2.46, "mean_angstrom": 2.73, "film_atoms": 3, "film_atoms_near_the_least": 2, "near_means_within_angstrom": 0.35}, "Al–B": {"least_angstrom": 2.59, "mean_angstrom": 2.68, "film_atoms": 3, "film_atoms_near_the_least": 3, "near_means_within_angstrom": 0.35}, "Ru–Re": {"least_angstrom": 2.88, "mean_angstrom": 2.95, "film_atoms": 3, "film_atoms_near_the_least": 3, "near_means_within_angstrom": 0.35}, "Ru–B": {"least_angstrom": 2.11, "mean_angstrom": 2.12, "film_atoms": 3, "film_atoms_near_the_least": 3, "near_means_within_angstrom": 0.35}}, "in_the_top_angstrom_of_a_cell_of_the_bare_face": "4 B and 2 Re", "area_angstrom2": 37.4, "film_principal_strains": [0.0226, -0.0268], "angle_as_laid_between_film_shortest_in_plane_bond_and_face_shortest_repeat_degrees": 0.0, "k_mesh": [5, 4, 1], "crystals": ["ReB₂ is indexed in P63/mmc, with a = 2.897 Å, c = 7.457 Å, as DFT relaxed it. It started from the Crystallography Open Database's entry 2310090, which PET-MAD relaxed first.", "RuAl is indexed in Pm-3m, with a = 2.977 Å, as DFT relaxed it. It started from the Crystallography Open Database's entry 1527371, which PET-MAD relaxed first."], "structure_relaxed_by_PET_MAD": {"cell_angstrom": [[5.018, 0.0, 0.0], [0.0, 7.457, 0.0], [0.0, 0.0, 26.48]], "elements": ["Re", "B", "B", "Re", "B", "B", "Re", "B", "B", "Re", "B", "B", "Re", "Re", "B", "B", "B", "B", "Re", "Re", "B", "B", "B", "B", "Re", "Re", "B", "B", "B", "B", "Re", "B", "B", "Re", "B", "B", "Al", "Al", "Al", "Ru", "Ru", "Ru", "Al", "Al", "Al", "Ru", "Ru", "Ru", "Al", "Al", "Al", "Ru", "Ru", "Ru", "Al", "Al", "Al", "Ru", "Ru", "Ru"], "positions_angstrom": [[0.723, 1.864, 5.593], [0.785, 4.031, 5.5], [0.784, 7.153, 5.502], [4.294, 5.593, 5.593], [4.233, 3.425, 5.503], [4.232, 0.302, 5.501], [3.34, 1.864, 6.836], [3.321, 4.088, 6.856], [3.321, 7.097, 6.856], [1.677, 5.592, 6.836], [1.696, 3.369, 6.855], [1.696, 0.36, 6.855], [4.182, 5.593, 8.323], [0.836, 1.864, 8.323], [4.182, 3.37, 8.323], [0.836, 4.087, 8.323], [0.836, 7.098, 8.323], [4.182, 0.358, 8.323], [1.68, 5.592, 9.756], [3.339, 1.862, 9.757], [1.67, 3.371, 9.762], [3.347, 4.085, 9.761], [3.353, 7.096, 9.776], [1.664, 0.361, 9.776], [4.196, 5.577, 11.242], [0.824, 1.876, 11.242], [4.185, 3.367, 11.206], [0.832, 4.088, 11.208], [0.838, 7.127, 11.254], [4.179, 0.328, 11.252], [3.289, 1.842, 12.54], [3.341, 4.041, 12.621], [3.36, 7.058, 12.687], [1.736, 5.608, 12.54], [1.677, 3.41, 12.621], [1.655, 0.4, 12.691], [3.426, 10.056, 14.87], [5.022, 7.448, 14.629], [6.613, 12.304, 14.869], [5.907, 9.759, 14.212], [2.513, 7.451, 14.611], [4.13, 12.591, 14.222], [5.019, 11.178, 16.768], [6.693, 8.695, 16.758], [3.346, 13.661, 16.758], [4.203, 8.69, 16.752], [5.838, 13.665, 16.753], [2.51, 11.178, 16.777], [3.347, 9.935, 18.875], [5.02, 7.449, 18.875], [6.693, 12.42, 18.875], [5.856, 9.935, 18.875], [2.511, 7.449, 18.875], [4.184, 12.42, 18.875], [5.02, 11.178, 20.98], [6.693, 8.692, 20.98], [3.347, 13.663, 20.98], [4.184, 8.692, 20.98], [5.856, 13.663, 20.98], [2.511, 11.178, 20.98]]}, "structure_relaxed_by_DFT": {"cell_angstrom": [[5.018, 0.0, 0.0], [0.0, 7.457, 0.0], [0.0, 0.0, 26.48]], "elements": ["Re", "B", "B", "Re", "B", "B", "Re", "B", "B", "Re", "B", "B", "Re", "Re", "B", "B", "B", "B", "Re", "Re", "B", "B", "B", "B", "Re", "Re", "B", "B", "B", "B", "Re", "B", "B", "Re", "B", "B", "Al", "Al", "Al", "Ru", "Ru", "Ru", "Al", "Al", "Al", "Ru", "Ru", "Ru", "Al", "Al", "Al", "Ru", "Ru", "Ru", "Al", "Al", "Al", "Ru", "Ru", "Ru"], "positions_angstrom": [[0.723, 1.864, 5.593], [0.785, 4.031, 5.5], [0.784, 7.153, 5.502], [4.294, 5.593, 5.593], [4.233, 3.425, 5.503], [4.232, 0.302, 5.501], [3.34, 1.864, 6.836], [3.321, 4.088, 6.856], [3.321, 7.097, 6.856], [1.677, 5.592, 6.836], [1.696, 3.369, 6.855], [1.696, 0.36, 6.855], [4.182, 5.593, 8.323], [0.836, 1.864, 8.323], [4.182, 3.37, 8.323], [0.836, 4.087, 8.323], [0.836, 7.098, 8.323], [4.182, 0.358, 8.323], [1.673, 5.593, 9.756], [3.345, 1.864, 9.756], [1.672, 3.371, 9.764], [3.345, 4.086, 9.763], [3.349, 7.1, 9.779], [1.668, 0.357, 9.779], [4.206, 5.583, 11.261], [0.81, 1.874, 11.261], [4.192, 3.377, 11.202], [0.824, 4.08, 11.203], [0.833, 7.119, 11.246], [4.184, 0.339, 11.245], [3.312, 1.854, 12.555], [3.323, 4.066, 12.599], [3.346, 7.054, 12.675], [1.704, 5.603, 12.556], [1.69, 3.392, 12.602], [1.668, 0.404, 12.678], [3.427, 10.052, 14.901], [5.021, 7.45, 14.624], [6.612, 12.307, 14.899], [5.904, 9.766, 14.232], [2.512, 7.454, 14.607], [4.134, 12.595, 14.231], [5.02, 11.18, 16.778], [6.698, 8.7, 16.764], [3.342, 13.66, 16.763], [4.204, 8.681, 16.761], [5.837, 13.678, 16.761], [2.511, 11.18, 16.791], [3.348, 9.937, 18.872], [5.02, 7.451, 18.872], [6.693, 12.422, 18.872], [5.857, 9.937, 18.872], [2.511, 7.451, 18.872], [4.184, 12.422, 18.872], [5.02, 11.18, 20.977], [6.693, 8.694, 20.977], [3.348, 13.665, 20.977], [4.184, 8.694, 20.977], [5.857, 13.665, 20.977], [2.511, 11.179, 20.977]]}, "run_times": ["search of a film's placings with PET-MAD (60 atoms): 68 s on 16 vCPUs (AMD EPYC).", "r²SCAN+rVV10 relaxation of a slab, 5 runs (24 to 60 atoms): 32 to 448 s each on 16 vCPUs (AMD EPYC, Intel Xeon)."]}